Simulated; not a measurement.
{"material": "amorphous SiO₂/largely crystalline HfO₂ with an oxide layer of 75% W and 25% Y", "family": "dipole layers between amorphous silica and largely crystalline hafnia", "design": {"dopant": "Y", "codopant": "W", "share": 75}, "added_cations_1e14_per_cm2": {"W": 5.44, "Y": 1.81}, "method": "Learned potentials made this structure. NEP89 quenched the two films, and PET-MAD relaxed them, and then, with every mass set to 25 u, melted the middle of the stack at 5000 K, held it at 3200 K for 4.5 ps, cooled it to 1400 K in 9 ps and then to 100 K, and relaxed it. r²SCAN at 500 eV (PAW, Γ point, dipole correction) then relaxed it for up to 12 steps, towards 0.12 eV/Å. Atoms tagged 0 stayed where the potentials put them, and those tagged 2 moved as one body. The undoped stacks' and crystalline oxides' values were calculated beforehand in the DFT code, with the same PAW files. A threshold shift is the vacuum step of a blank, which is the same stack with a layer of HfO₂, less this stack's.", "check_against_measurements": "This method missed its check: for six elements, differences between mean shifts were 0.32 V off, where 0.25 was allowed and predicting no change gives 0.44. That supports a large change's direction, and not its size. The other quantities are unchecked. No measured shift was compared for W. Measured with Y alone, in other stacks: −0.14 V for 0.1 nm of its oxide, and −0.22 V for 0.7 nm (Zheng et al., IEEE Transactions on Electron Devices, 2022).", "limits": "There is no silicon channel, gate metal or fixed charge, and the layer was put at the interface by hand. The potentials have no explicit long-range electrostatics. PET-MAD's energies favour large dipoles more than r²SCAN's do, so it probably exaggerates differences between layers. The slab's free faces can set its gap. The melt's height is fixed by an assumed volume for each oxide, which the added thickness mostly repeats.", "note": "This is one small glass. Its step scatters from glass to glass by 0.6 to 1.2 V, depending on the layer, so only the mean of many is a prediction. A state's shares are as the DFT code divides it among the atoms, and another division would give other shares.", "zero_of_the_shifts": "The blank only adds HfO₂ to HfO₂, which should shift nothing, yet its vacuum step lies 0.26 ± 0.05 V from that of the stack with no layer, for an unknown cause. So the zero of these shifts is unsure by about that much, and those from the blank were mostly more negative than the measured ones. This layer's mean shift is negative from the blank and positive from the stack with no layer, so the calculation doesn't show which way it moves a threshold.", "threshold_shift_of_all_cells_V": {"mean": -0.235, "standard_error": 0.076, "cells": 127, "mean_from_the_stack_with_no_layer": 0.027}, "r2SCAN": {"vacuum_step_hafnia_less_silica_eV": -0.708, "slab_gap_eV": 2.477, "highest_filled_state_shares": {"O": 0.96, "Si": 0.0, "Hf": 0.04, "W": 0.0, "Y": 0.0}, "lowest_empty_state_shares": {"O": 0.38, "Si": 0.0, "Hf": 0.06, "W": 0.54, "Y": 0.01}, "threshold_shift_V": -1.146, "largest_force_left_eV_per_angstrom": 0.202, "dopants": {"W": {"effective_coordination_number": 4.32, "oxygen_bond_angstrom": 1.829, "share_of_its_oxygens_on_Si": 0.04, "share_of_its_oxygens_on_Hf": 0.63}, "Y": {"effective_coordination_number": 5.4, "oxygen_bond_angstrom": 2.248, "share_of_its_oxygens_on_Si": 0.18, "share_of_its_oxygens_on_Hf": 0.36}}, "Si_O_Si_bridges": 45, "oxygens_on_one_Si": 6, "O_O_bonds": 0}, "structure_from_the_learned_potentials": {"cell_angstrom": [10.5, 10.5, 30.0], "elements": "O O O O O O O O O O Si O O Si O Si O Si Si Si O O Si O Si Si O O O O O O O O O Si Si Si Si O O O O Si Si Si Si O O O O O O Si O Si Si Si O Si Si O O O Si O O O O O O O Hf O O Hf O O O Hf Hf O Hf O Hf Hf Hf Hf O Hf O O Hf O O O Hf Hf Hf O O O O O O O O O O O O Hf Hf O Hf Hf O O O Hf O O Hf O O O O O Hf O O O O O O Hf O O Hf O O O O Hf W O Y W O O W O W O O W O O O O W O O O O Y O O O O O O O", "tags": "00000010100110011001011100111000000101111111001101010010101110101011111111121122221111221121212211222221111222121122121111112121212212212211222211111111111111111111111111111", "positions_angstrom": [[5.554, 1.892, 6.067], [6.562, 4.452, 5.559], [10.26, 9.547, 7.505], [0.335, 1.472, 8.624], [4.855, 10.169, 7.432], [3.696, 0.195, 5.091], [9.75, 2.335, 10.814], [0.95, 10.071, 5.178], [1.55, 8.49, 17.117], [6.982, 8.707, 7.533], [5.445, 3.518, 6.362], [4.273, 3.945, 10.883], [4.288, 1.478, 11.566], [2.313, 3.588, 5.995], [0.058, 5.784, 7.77], [3.476, 7.25, 9.531], [8.08, 5.146, 13.876], [0.138, 5.9, 6.156], [1.889, 1.726, 8.227], [5.116, 5.332, 11.019], [4.656, 7.613, 8.337], [2.36, 6.249, 8.88], [8.704, 3.675, 13.482], [7.927, 3.768, 9.59], [2.177, 0.62, 5.551], [10.296, 10.442, 8.833], [7.754, 3.166, 12.254], [2.267, 10.023, 12.407], [7.208, 1.39, 10.468], [8.821, 9.131, 5.474], [3.919, 3.954, 5.904], [5.776, 3.847, 7.952], [0.394, 7.495, 5.806], [2.238, 0.575, 7.16], [6.264, 9.827, 5.291], [6.584, 9.082, 12.818], [7.304, 8.705, 5.919], [3.358, 2.569, 10.879], [0.818, 5.786, 9.189], [0.392, 8.477, 12.055], [8.784, 10.242, 9.382], [6.144, 5.62, 9.808], [2.707, 8.503, 10.231], [0.402, 3.372, 11.338], [7.601, 5.665, 6.002], [6.919, 4.729, 8.756], [7.456, 10.301, 10.29], [8.729, 2.761, 14.802], [7.612, 5.646, 7.624], [4.052, 6.52, 10.85], [9.173, 5.46, 5.555], [5.142, 8.97, 12.094], [2.057, 3.175, 7.543], [10.387, 9.056, 5.962], [0.781, 10.03, 10.033], [5.102, 0.3, 5.948], [7.45, 6.255, 12.887], [5.566, 8.991, 8.298], [0.637, 4.46, 10.122], [1.577, 9.236, 11.154], [8.149, 2.658, 10.761], [7.103, 7.134, 5.465], [6.074, 5.595, 12.307], [1.957, 2.213, 5.129], [10.257, 7.028, 11.663], [1.336, 4.87, 5.645], [6.111, 9.623, 9.679], [8.702, 6.654, 11.874], [1.9, 2.823, 11.634], [0.095, 6.928, 10.093], [2.918, 1.873, 9.465], [7.704, 9.572, 11.732], [4.235, 0.044, 12.886], [8.734, 5.686, 19.02], [8.627, 7.198, 21.032], [1.332, 7.251, 23.376], [0.733, 6.342, 18.738], [8.848, 4.028, 20.82], [8.331, 5.885, 24.852], [10.082, 4.586, 24.481], [4.834, 2.002, 23.379], [4.834, 5.882, 24.848], [10.024, 2.418, 20.624], [4.916, 1.876, 21.26], [1.113, 8.404, 19.501], [9.953, 5.628, 17.286], [6.58, 9.835, 24.478], [6.584, 4.589, 24.479], [9.707, 9.016, 18.79], [4.938, 8.857, 19.387], [6.58, 8.362, 23.086], [6.936, 9.377, 19.812], [1.331, 2.0, 23.381], [1.369, 1.85, 21.265], [1.33, 8.691, 24.901], [8.33, 0.633, 24.856], [6.495, 0.653, 20.846], [8.005, 7.696, 19.251], [10.08, 9.836, 24.479], [3.083, 3.112, 23.095], [10.082, 3.112, 23.093], [8.329, 8.692, 24.898], [4.835, 3.442, 24.906], [6.034, 7.107, 18.797], [0.995, 7.285, 21.13], [9.264, 2.35, 18.775], [8.884, 7.395, 17.183], [4.828, 0.633, 24.851], [10.082, 8.362, 23.089], [3.082, 8.363, 23.089], [0.629, 3.803, 17.391], [8.331, 7.25, 23.374], [2.273, 4.139, 18.637], [8.511, 4.128, 17.122], [4.831, 7.25, 23.375], [3.083, 4.586, 24.481], [1.959, 10.074, 19.939], [1.332, 5.881, 24.85], [3.706, 5.674, 18.188], [7.739, 3.764, 19.009], [6.519, 1.834, 19.078], [3.706, 9.719, 14.659], [10.129, 5.71, 20.715], [3.345, 2.247, 19.051], [8.332, 3.443, 24.906], [8.278, 1.52, 21.228], [10.079, 5.833, 22.894], [6.225, 10.243, 13.924], [8.332, 2.0, 23.381], [4.806, 10.484, 18.207], [1.331, 3.44, 24.909], [3.074, 0.584, 22.895], [5.673, 3.801, 18.017], [3.082, 5.835, 22.895], [10.077, 0.584, 22.896], [3.104, 0.924, 20.815], [4.831, 8.69, 24.902], [6.579, 0.584, 22.895], [9.728, 2.537, 16.539], [4.759, 7.054, 21.025], [1.329, 0.632, 24.853], [6.583, 5.834, 22.892], [6.584, 3.113, 23.092], [3.08, 9.838, 24.479], [2.503, 2.343, 15.445], [3.115, 7.891, 19.017], [5.372, 9.926, 15.969], [4.977, 2.146, 17.987], [3.571, 4.597, 20.315], [5.373, 1.641, 16.34], [4.89, 5.71, 19.859], [10.206, 3.825, 12.772], [2.87, 7.216, 17.226], [0.74, 6.08, 12.602], [3.312, 3.244, 16.856], [1.343, 5.788, 14.331], [1.968, 5.838, 16.439], [9.892, 0.524, 16.889], [6.329, 4.778, 20.257], [2.158, 7.38, 14.468], [9.267, 9.303, 16.817], [4.34, 7.879, 16.533], [0.737, 2.439, 15.085], [2.304, 0.752, 16.191], [2.394, 4.379, 14.335], [1.62, 9.5, 14.659], [7.545, 9.62, 16.683], [7.06, 7.695, 13.55], [3.503, 1.844, 14.087], [0.815, 4.089, 20.088], [4.643, 9.926, 20.951], [10.288, 5.642, 15.223], [9.972, 8.93, 15.234]]}, "structure_after_r2SCAN": {"cell_angstrom": [10.5, 10.5, 30.0], "elements": "O O O O O O O O O O Si O O Si O Si O Si Si Si O O Si O Si Si O O O O O O O O O Si Si Si Si O O O O Si Si Si Si O O O O O O Si O Si Si Si O Si Si O O O Si O O O O O O O Hf O O Hf O O O Hf Hf O Hf O Hf Hf Hf Hf O Hf O O Hf O O O Hf Hf Hf O O O O O O O O O O O O Hf Hf O Hf Hf O O O Hf O O Hf O O O O O Hf O O O O O O Hf O O Hf O O O O Hf W O Y W O O W O W O O W O O O O W O O O O Y O O O O O O O", "tags": "00000010100110011001011100111000000101111111001101010010101110101011111111121122221111221121212211222221111222121122121111112121212212212211222211111111111111111111111111111", "positions_angstrom": [[5.554, 1.892, 6.067], [6.562, 4.452, 5.559], [10.26, 9.547, 7.505], [0.335, 1.472, 8.624], [4.855, 10.169, 7.432], [3.696, 0.195, 5.091], [9.755, 2.341, 10.804], [0.95, 10.071, 5.178], [1.909, 8.558, 16.942], [6.982, 8.707, 7.533], [5.445, 3.518, 6.362], [4.286, 3.975, 10.873], [4.332, 1.506, 11.512], [2.313, 3.588, 5.995], [0.058, 5.784, 7.77], [3.488, 7.247, 9.533], [8.193, 5.217, 13.855], [0.138, 5.9, 6.156], [1.889, 1.726, 8.227], [5.14, 5.354, 11.027], [4.656, 7.613, 8.337], [2.375, 6.234, 8.897], [8.764, 3.72, 13.477], [7.913, 3.764, 9.6], [2.177, 0.62, 5.551], [10.296, 10.442, 8.833], [7.785, 3.197, 12.277], [2.324, 10.055, 12.367], [7.217, 1.393, 10.521], [8.821, 9.131, 5.474], [3.919, 3.954, 5.904], [5.776, 3.847, 7.952], [0.394, 7.495, 5.806], [2.238, 0.575, 7.16], [6.264, 9.827, 5.291], [6.639, 9.107, 12.797], [7.304, 8.705, 5.919], [3.38, 2.592, 10.845], [0.824, 5.796, 9.181], [0.4, 8.502, 12.016], [8.779, 10.273, 9.356], [6.153, 5.636, 9.802], [2.719, 8.506, 10.217], [0.418, 3.375, 11.313], [7.601, 5.665, 6.002], [6.919, 4.729, 8.756], [7.466, 10.312, 10.279], [8.811, 2.837, 14.822], [7.612, 5.646, 7.624], [4.078, 6.545, 10.861], [9.173, 5.46, 5.555], [5.19, 8.992, 12.092], [2.057, 3.175, 7.543], [10.387, 9.056, 5.962], [0.795, 10.04, 10.022], [5.102, 0.3, 5.948], [7.49, 6.292, 12.87], [5.566, 8.991, 8.298], [0.623, 4.47, 10.102], [1.602, 9.25, 11.141], [8.156, 2.67, 10.782], [7.103, 7.134, 5.465], [6.115, 5.611, 12.309], [1.957, 2.213, 5.129], [10.243, 7.07, 11.6], [1.336, 4.87, 5.645], [6.119, 9.641, 9.668], [8.684, 6.708, 11.803], [1.916, 2.821, 11.582], [0.09, 6.965, 10.035], [2.942, 1.875, 9.441], [7.755, 9.55, 11.692], [4.292, 0.092, 12.846], [9.024, 5.922, 19.043], [8.633, 7.342, 21.101], [1.413, 7.421, 23.397], [1.348, 6.374, 18.269], [8.851, 4.165, 20.814], [8.413, 6.055, 24.873], [10.163, 4.756, 24.502], [4.915, 2.172, 23.4], [4.915, 6.052, 24.869], [10.089, 2.589, 20.611], [4.994, 2.045, 21.291], [1.394, 8.495, 19.351], [10.078, 5.809, 17.227], [6.661, 10.004, 24.499], [6.666, 4.759, 24.5], [9.953, 9.097, 18.719], [5.101, 9.07, 19.345], [6.662, 8.532, 23.107], [7.105, 9.59, 19.81], [1.412, 2.17, 23.401], [1.449, 2.021, 21.237], [1.412, 8.861, 24.922], [8.411, 0.802, 24.876], [6.597, 0.848, 20.862], [8.138, 7.884, 19.292], [10.161, 10.006, 24.5], [3.164, 3.281, 23.116], [10.163, 3.282, 23.114], [8.41, 8.861, 24.919], [4.916, 3.612, 24.926], [6.21, 7.299, 18.861], [1.016, 7.362, 20.912], [9.353, 2.534, 18.757], [8.981, 7.558, 17.145], [4.91, 0.802, 24.872], [10.163, 8.531, 23.11], [3.163, 8.533, 23.11], [0.744, 3.994, 17.372], [8.412, 7.42, 23.395], [2.313, 4.431, 18.638], [8.651, 4.335, 17.1], [4.912, 7.42, 23.395], [3.164, 4.756, 24.502], [2.149, 10.161, 19.913], [1.414, 6.051, 24.87], [3.988, 5.755, 18.124], [7.806, 3.932, 18.948], [6.619, 2.033, 19.099], [3.81, 9.82, 14.657], [10.099, 5.831, 20.862], [3.52, 2.426, 19.059], [8.414, 3.613, 24.926], [8.389, 1.681, 21.245], [10.16, 6.003, 22.914], [6.324, 10.325, 13.851], [8.413, 2.169, 23.402], [4.976, 10.698, 18.176], [1.412, 3.61, 24.929], [3.155, 0.754, 22.915], [5.901, 3.896, 17.837], [3.163, 6.005, 22.916], [10.159, 0.754, 22.916], [3.2, 1.101, 20.82], [4.912, 8.86, 24.923], [6.66, 0.754, 22.916], [9.862, 2.691, 16.535], [4.912, 7.27, 21.098], [1.41, 0.801, 24.874], [6.665, 6.004, 22.912], [6.666, 3.283, 23.112], [3.161, 10.007, 24.5], [2.637, 2.434, 15.424], [3.386, 7.957, 19.008], [5.516, 10.099, 15.914], [5.08, 2.303, 17.937], [3.572, 4.908, 20.338], [5.373, 1.788, 16.257], [4.947, 5.954, 19.894], [10.254, 3.803, 12.762], [3.206, 7.258, 17.109], [0.684, 6.057, 12.486], [3.391, 3.384, 16.842], [1.568, 5.898, 14.118], [2.672, 6.055, 15.938], [9.994, 0.689, 16.912], [6.36, 4.937, 20.169], [2.306, 7.515, 13.977], [9.374, 9.462, 16.809], [4.697, 8.068, 16.598], [0.879, 2.656, 15.11], [2.39, 0.865, 16.173], [2.561, 4.461, 14.008], [1.746, 9.521, 14.63], [7.652, 9.797, 16.679], [7.1, 7.726, 13.549], [3.573, 1.897, 14.025], [0.844, 4.336, 20.083], [4.77, 10.122, 20.91], [10.656, 5.836, 15.259], [10.096, 9.103, 15.237]]}, "run_times": ["melt and quench of 2 cells with the learned potential PET-MAD, 64 runs (173 atoms): 2,105 to 6,368 s each on 4 vCPUs (AMD EPYC, Intel Xeon).", "r²SCAN relaxation, 128 runs (173 atoms): 142 to 796 s each on 16 vCPUs (AMD EPYC, Intel Xeon).", "HSE06 single point, 4 runs (173 atoms): 520 to 941 s each on 16 vCPUs (AMD EPYC, Intel Xeon)."]}